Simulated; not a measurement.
{"formula": "Tl3BO3", "space_group": "P6_3/m", "property": "Bader charges", "method": {"name": "r²SCAN, with Bader's analysis of the density", "program": "our DFT code", "known_error": "In our tests on over 100 crystals, our DFT code's and VASP's mean charges of an element differed by 0.01 e in the median, and by about 0.3 e at most, in perchlorates, where our DFT code's match a calculation with all the electrons."}, "notes": ["A Bader charge is not an oxidation state: in a salt it's usually smaller, and in an alloy it also counts how the atoms share the space.", "Our own script averages the atoms' charges, and gives any maximum of the density on a bond between two like atoms of a non-metal or metalloid to those atoms.", "The values leave out spin–orbit coupling.", "The remaining notes are on the crystal's structure and ground state.", "The gap in r²SCAN is typically 20 to 30% too narrow, by our tests."], "values": {"mean_charges_e": {"Tl": 0.68, "B": 2.39, "O": -1.48}, "mean_basin_volumes_Å3": {"Tl": 30.0, "B": 1.8, "O": 15.0}}, "structure": {"cell": {"a": 9.317, "c": 3.737}, "sites": [["Tl", "6h", 0.3567, 0.0588, 0.25], ["B", "2c", "1/3", "2/3", 0.25], ["O", "6h", 0.1621, 0.5906, 0.25]], "relaxed_in": "r²SCAN", "starting_structure": "a measured one from the Crystallography Open Database"}, "ground_state": {"method": "r²SCAN", "program": "our DFT code", "energy_above_hull_meV_per_atom": 0, "magnetic_order": "none"}, "notes_on_the_results": {"notes": ["The basins leave out 2% of the cell, where the density is under 0.001 electrons per bohr³."]}, "run_times": {"this_property": ["Our DFT code, r²SCAN single point with Bader charges (14 atoms, 160 k-points): 33 s on 4 vCPUs (AMD EPYC)."]}}